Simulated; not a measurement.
{"formula": "Rb3Sn2(SO4)2Cl3", "space_group": "C2/m", "property": "band gap", "method": {"name": "HSE06, without phonons or spin–orbit coupling, but for the values that name the coupling", "program": "dft", "known_error": "In our tests on 31 oxides and halides of Zn, Cd, Ga, In, Ge, Sn or Sb, HSE06's gap was nearly always narrower than the measured one, by 0.55 eV on average."}, "notes": ["The change that spin–orbit coupling makes to the gap is from HSE06 made self-consistent with it.", "Coordinates of k are in the reciprocal axes of the conventional cell."], "values": {"band_gap_eV": 3.9, "gap_type": "indirect", "valence_top_at": "zone-boundary point k = (0.5, 0.5, −0.5)", "conduction_bottom_at": "zone-boundary point k = (1, 0, −0.5)", "least_direct_gap_eV": 4.29, "least_direct_gap_at": "zone-boundary point k = (1, 0, −0.5)", "band_gap_with_spin_orbit_eV": 3.86, "least_direct_gap_with_spin_orbit_eV": 4.26}, "structure": {"cell": {"a": 21.33, "b": 5.209, "c": 6.977, "beta": 95.84}, "sites": [["Rb", "2a", 0, 0, 0], ["Rb", "4i", 0.2043, 0, 0.2385], ["Sn", "4i", 0.4149, 0, 0.41], ["S", "4i", 0.1734, 0, 0.7362], ["Cl", "2c", 0, 0, 0.5], ["Cl", "4i", 0.4099, 0, 0.7692], ["O", "4i", 0.1239, 0, 0.8659], ["O", "4i", 0.2368, 0, 0.8364], ["O", "8j", 0.1668, 0.2315, 0.6049]], "relaxed_in": "r²SCAN", "starting_structure": "a calculated one from the Open Quantum Materials Database"}, "ground_state": {"method": "r²SCAN", "program": "dft", "energy_above_hull_meV_per_atom": 42, "band_gap_eV": 3.34, "band_gap_with_spin_orbit_eV": 3.3, "magnetic_order": "none"}, "run_times": {"this_property": ["HSE06 single point with band energies, 2 runs (18 atoms, 15 k-points): 23 s (bands at 2 k-points) and 29 s (bands at 6 k-points) on 16 vCPUs (Intel Xeon).", "HSE06+SOC single point with band energies (18 atoms, 15 k-points, bands at 2 k-points): 2.1 min on 32 vCPUs (Intel Xeon).", "Together these used 83 vCPU-minutes."]}}